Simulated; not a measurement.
{"formula": "TaON", "space_group": "C2/m", "property": "point defect", "of": {"defect": "interstitial Ta"}, "method": {"name": "HSE06 supercell at one k-point, with the atoms held where r²SCAN left them after a search in PBEsol, and corrected for its size", "program": "VASP 6.6.1, with our DFT code for the band gap and the permittivities, and pydefect 0.10.1 for the correction", "known_error": "This sort of defect wasn't checked systematically, but donors' levels deeper than 0.1 eV were 0.3 eV from measured ones on average, and anion vacancies' 0.5 eV."}, "notes": ["Charges from +5 to +1 were calculated, in a supercell of 72 atoms whose images lie 9.7 Å apart. There, at one mean-value k-point, away from Γ, VASP relaxed 13 defect structures with PBEsol, and then, with r²SCAN, the best at each charge that the defect held. A relaxation stops, often at its first step in the second functional, once it is predicted to gain under 4 meV more in the first or 8 meV in the second, and that gain is counted. One that runs out of steps may have up to 50 meV left. The size correction (after Kumagai and Oba) uses a static permittivity of 31 to 41 by axis.", "Each charge's spin was chosen in PBEsol, at a k-point that splits degenerate levels, so a higher one may be the true one. Only its likeliest places were calculated, so a lower one may have been missed. Only the nearest neighbours are listed, so longer bonds may be left out.", "The remaining notes are on the crystal's structure and ground state.", "A real form can lie above another if it is made at high pressure or temperature. DFT can also misrank two forms, as r²SCAN puts rutile above anatase, and hcp Co above bcc.", "The gap in r²SCAN is typically 20 to 30% too narrow, by our tests."], "caution": "Some of these results are doubtful; see the notes after them.", "structure": {"cell": {"a": 13.063, "b": 3.857, "c": 6.722, "beta": 107.68}, "sites": [["Ta", "4i", 0.1023, 0, 0.2078], ["Ta", "4i", 0.1885, 0, 0.8049], ["O", "4i", 0.1403, 0, 0.5065], ["O", "4i", 0.3649, 0, 0.7892], ["N", "4i", 0.0543, 0, 0.863], ["N", "4i", 0.2586, 0, 0.1476]], "relaxed_in": "r²SCAN", "starting_structure": "a measured one from the Crystallography Open Database"}, "values": {"host_band_gap_eV": 3.38, "stable_charges": [5, 3, 2, 1, 0], "further_charges_may_be_stable": true, "transition_levels": [{"charges": "+5/+3", "above_valence_band_eV": 2.3, "below_conduction_band_eV": 1.08}, {"charges": "+3/+2", "above_valence_band_eV": 3.03, "below_conduction_band_eV": 0.34}, {"charges": "+2/+1", "above_valence_band_eV": 3.05, "below_conduction_band_eV": 0.33}, {"charges": "+1/0", "above_valence_band_eV": null, "below_conduction_band_eV": null}]}, "ground_state": {"method": "r²SCAN", "program": "our DFT code", "energy_above_hull_meV_per_atom": 42, "magnetic_order": "none"}, "notes_on_the_results": {"notes": ["VASP then ran HSE06 on five of the defect's structures and on the perfect cell, with the atoms held. Those are the states that were stable in r²SCAN or might become so, and the hybrid hasn't tested any other charge. The valence-band top is the perfect cell's highest level, moved by r²SCAN's step from its k-point to the true top, and the gap of 3.4 eV is HSE06's by our DFT code. These values leave out spin–orbit coupling, which hardly changes the ground state's gap.", "As the Fermi level rises through the gap, the defect's charge goes from +5 to +3, then +2, then +1, then 0. (+5/+3) lies 2.30 eV above the valence-band top and 1.08 eV below the conduction-band bottom. It takes more than one electron at once (negative U), and there the charge +4 lies 0.15 eV higher. (+3/+2) lies 3.03 eV above the valence-band top and 0.34 eV below the conduction-band bottom. (+2/+1) lies 3.05 eV above the valence-band top and 0.33 eV below the conduction-band bottom. (+1/0) isn't settled: at a charge of 0, its electron might trap itself in so polar a crystal, and no distortion that would trap it was calculated. It isn't known whether the defect can turn negative.", "Counting from the valence-band top, the study from r²SCAN's energies, in the same gap, has (+5/+3) at 2.38 eV; (+3/+2) at 2.92 eV; (+2/+1) at 2.99 eV; (+1/0) not settled.", "At a charge of +3, it has 2 O at 1.96 to 2.24 Å and 3 N at 2.10 to 2.25 Å, and one O atom has moved 0.8 Å towards it. At a charge of +2, with one unpaired electron and 54% of the atoms' spin on one Ta, it has 3 O at 2.08 to 2.23 Å and 2 N at 2.08 to 2.25 Å. At a charge of +1, it has 3 O at 2.09 to 2.13 Å and 2 N at 2.22 to 2.27 Å. At a charge of +5, it has 4 O at 2.09 Å and 2 N at 2.14 Å, and 4 O atoms have moved 0.6 to 0.7 Å towards it.", "Where Ta has a partly filled d or f shell, its levels are less sure, since its structures and spins are r²SCAN's, and a hybrid too can misplace such a shell. At a charge of +5 the correction for the cell's size is 2.2 eV. It takes the charge as a point, and hasn't been tested here at so high a charge, so what rests on that state is less sure than usual.", "The charge +2 is stable by only 0.01 eV, which is within this method's error, so it may not be stable at all. In such a compound of Ta, HSE06's gap may be too wide as well as too narrow, and the levels' depths err with it.", "The remaining notes are on the crystal's structure and ground state.", "The crystal lies 42 meV per atom above another structure of this formula, a measured one (COD 1525454) in space group P2_1/c."]}, "run_times": {"this_property": ["Our DFT code, r²SCAN single point (12 atoms, 72 k-points): 8 s on 4 vCPUs (AMD EPYC).", "Our DFT code, HSE06 single point with band energies (12 atoms, 72 k-points, bands at 7 k-points): 78 s on 16 vCPUs (AMD EPYC).", "Our DFT code, r²SCAN single point with band energies (12 atoms, 135 k-points, bands at 4 k-points): 10 s on 4 vCPUs (AMD EPYC).", "Our DFT code, r²SCAN DFPT Γ-point phonons, permittivity and Born charges with their ground state (12 atoms, 96 k-points, further k-points of its own for the field's response): 35 s on 16 vCPUs (AMD EPYC).", "pydefect, finite-size charge corrections, 23 runs: 2 to 4 s each on 4 vCPUs, summing to 69 s.", "Its runs, timed or not, include those on the perfect crystal, and the semilocal search for the defect's structures."]}}